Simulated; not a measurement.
{"formula": "MgCrN2", "space_group": "Pna2_1", "property": "electric field gradients and quadrupole couplings", "method": {"name": "r²SCAN", "program": "dft", "known_error": "In our tests on 74 crystals, none a known magnet or with a U, 83 quadrupole couplings lay typically 10% from the measured ones, but small ones can be far off, and in four salts with nearly degenerate d orbitals Fe's Mössbauer splittings were mostly 1.6 to 3 times too large."}, "notes": ["The gradients are for atoms at rest. Vzz is the tensor's principal value of largest size. A coupling is the size of eQVzz/h, for the isotope's tabulated quadrupole moment Q (Stone, IAEA, INDC(NDS)-0833, 2021). A site's number counts its element's sites in the structure's order.", "The gradients are those of the magnetic state, whose order, uneven filling of the orbitals or slight distortion can give a site a gradient or an asymmetry that the structure's symmetry forbids. Where it makes a site's atoms differ, the largest is given. An NQR line leaves out the hyperfine field of that order, which would split it.", "The remaining notes are on the crystal's structure and ground state.", "r²SCAN can give a metal moments that are too large, or that the real one lacks, and can choose the wrong order."], "caution": "Some of these results are doubtful; see the notes after them.", "values": {"sites": {"Mg": {"Vzz_1e21_V_per_m2": 0.72, "asymmetry": 0.37, "isotope": "25Mg", "quadrupole_coupling_size_MHz": 3.47, "highest_NQR_line_MHz": 1.01}, "Cr": {"Vzz_1e21_V_per_m2": -0.93, "asymmetry": 0.83, "isotope": "53Cr", "quadrupole_coupling_size_MHz": 3.37, "highest_NQR_line_MHz": 1.87}, "N1": {"Vzz_1e21_V_per_m2": 1.09, "asymmetry": 0.66, "Vzz_axis": "at 40° to its shortest bond (to Cr)", "isotope": "14N", "quadrupole_coupling_size_MHz": 0.539, "highest_NQR_line_MHz": 0.492}, "N2": {"Vzz_1e21_V_per_m2": -0.6, "asymmetry": 0.94, "Vzz_axis": "at 78° to its shortest bond (to Cr)", "isotope": "14N", "quadrupole_coupling_size_MHz": 0.297, "highest_NQR_line_MHz": 0.292}}}, "structure": {"cell": {"a": 5.621, "b": 6.552, "c": 5.062}, "sites": [["Mg", "4a", 0.09, 0.1222, 0], ["Cr", "4a", 0.0739, 0.6278, 0.0091], ["N", "4a", 0.0604, 0.6056, 0.3745], ["N", "4a", 0.1039, 0.1443, 0.4183]], "relaxed_in": "r²SCAN", "starting_structure": "a calculated one from the Materials Project"}, "ground_state": {"method": "r²SCAN", "program": "dft", "energy_above_hull_meV_per_atom": 55, "magnetic_order": "ferromagnetic"}, "notes_on_the_results": {"notes": ["By Löwdin's projections, N1's p orbital along the axis of Vzz holds 1.40 electrons, and the two across it 1.54 each on average; N2's p orbital along the axis of Vzz holds 1.57 electrons, and the two across it 1.47 each on average. These counts move charge from anions to cations, so they compare only between sites with like neighbours, and to about 0.03 electron. In our tests an imbalance of under 0.2 electron followed the gradient poorly.", "At Mg and Cr, a coarser mesh of k-points may change the gradient by up to a quarter, or by 0.04 × 10²¹ V/m² where it is small.", "Where the asymmetry is near 1, Vzz's sign and axis say little.", "The remaining notes are on the crystal's structure and ground state.", "Another structure of this formula, one built by analogy with a form of MgMnN₂, in space group C2/m, lies 21 meV per atom below the crystal.", "The ground state's bands, in r²SCAN, touch or overlap only slightly, and that functional can close a real gap."]}, "run_times": {"this_property": ["r²SCAN single point with electric field gradients, 2 runs (16 atoms, spin-polarised): 43 s (480 k-points) and 85 s (1,008 k-points) on 16 vCPUs (AMD EPYC).", "r²SCAN single point (16 atoms, 480 k-points, spin-polarised): 73 s on 16 vCPUs (AMD EPYC).", "Together these used 54 vCPU-minutes."]}}